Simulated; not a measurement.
{"property": "binding of a point defect to a dislocation", "host": "SiC", "host_structure": "4H", "dislocation": "basal 90° Shockley partial", "burgers_vector": "1/3⟨1-100⟩, 1.78 Å long", "line": "⟨11-20⟩", "glide_plane": "(0001)", "core": "C core", "form": "glide set, with the single-period reconstruction, which in r²SCAN lies 0.08 eV/Å above the lowest form found", "defect": "C vacancy", "series": ["Substitutes for C, and its vacancy, at the basal 90° Shockley partial (C core; single period) in 4H-SiC, by defect", "C vacancy at the dislocations of 4H-SiC, by dislocation"], "definition": "The defect's energy in the perfect crystal less that at its best place found at the core, each over the same cell without it, so that a positive value means attraction. The defect is defined by the atoms added and removed, and may take any shape. The main value has the Fermi level at the middle of each method's own gap, and on each side the charge that HSE06 makes stable there, among those found. The cores' own bands keep their filling.", "cell": "A periodic cell of 896 atoms, 12.3 Å long along the line, has two straight dislocations of opposite sign, joined by a ribbon of single Shockley stacking fault. Each lies 19 Å from the nearest other, and the cell was strained to cancel its mean stress, except along the line. The two cores are chemically unlike. One dislocation takes the defect.", "method": "Plane-wave PAW DFT in our DFT code, at 0 K, with no vibrations or spin–orbit coupling. Every run has a cutoff of 330 eV (the middle of its fade, and below the program's default for many elements) and Gaussian smearing of 0.01 eV. r²SCAN relaxed the structures, at its own lattice. The values in HSE06 and a dielectric-dependent r²SCAN hybrid (15.1% exact exchange, which is 1/ε∞ in r²SCAN) are single points on those. Each supercell's energy follows our DFT code's search for lower electronic states, magnetic ones included. The reference is a perfect supercell of 896 atoms with the same length along the line. Forces are under 0.02 eV/Å, at the k-point (¼, ¼, ¼). Charged cells have Kumagai and Oba's correction, with r²SCAN's static permittivity (a mean of 10.0), and the two cells are aligned by the potential at the atoms farthest from the cores. A charge counts only where our own test finds its carriers bound to the defect, and not spread through the cell or along a core. A carrier that only a hybrid's own relaxation would trap is missed.", "search": "At the core the learned potential PET-MAD made 57 relaxations, from unlike sites and from random leaps. At each charge of the main search another learned potential relaxed 37 starts. In 120 more in all, a neighbour had filled the vacancy. DFT relaxed 24 structures: the lowest of those and some sites picked for their strain or bonding, and at other charges its own lowest and some with a bond opened. The perfect crystal was searched likewise, with 13 in DFT.", "known_errors": "This kind of calculation missed its small check against measurements. In Si, r²SCAN binds neutral O 44% and neutral B 90% more strongly than measured, and neutral Au 53% more weakly, though measurements average over sites. A weaker check of sites, mostly against images of nitride alloys, passed with 9 of 10: in eight cases in GaN, AlN and diamond (four from one experiment) r²SCAN puts the solute on the observed side of the core, as its size alone would, and in GaN it picks the dislocation that gathers more Al, but not the one that gathers more Mg. Binding energies in other hosts, and the charge levels, are unchecked. In 15 repeats, a cell with 1.8 times the atoms changed r²SCAN's binding by 0.025 eV (3%) on average, and by up to 0.08 eV (20%) for a charged dopant in GaAs. In 5, a longer line changed it by 0.016 eV (1%) on average. In 29 random cases, two searches from different seeds, one twice as wide and neither with exchanges of atoms, gave main values within 0.05 eV in 25. For a vacancy and an interstitial in SiC they differed by 0.6 and 0.7 eV (19 and 66%). In 6 cases the energy at some charge differed by over 0.1 eV, so the other charges and the levels are less sure. On 67 bindings in 14 semiconductors, r²SCAN in VASP differed by 0.024 eV (2%) on average, and at most by 0.18 eV (43%), for Cu in InP. That leaves out five in which VASP ended in another spin state, and those in which it gave no value. In 58 tests of r²SCAN, PBEsol and RPBE on small cells, these settings gave forces within 0.5% of those at 600 eV with the default cores.", "doubts": ["Some of these results are doubtful; see the notes after them."], "charge": {"at_the_core": 0, "in_the_perfect_crystal": 2}, "binding_energy_eV": {"r²SCAN": 4.23, "HSE06": 3.94, "dielectric-dependent r²SCAN hybrid": 4.19}, "agreement": "All find attraction. They span 0.29 eV, or 7% of their mean size.", "by_charge": {"+2": {"r²SCAN at the core": "1 Si + 1 C at 1.68–1.76 Å from the defect's middle, 0.0 μB", "r²SCAN in the perfect crystal": "4 Si at 2.00–2.07 Å from the defect's middle, 0.0 μB", "binding_eV": {"r²SCAN": 2.13, "HSE06": 2.1}}, "+1": {"r²SCAN at the core": "leaves holes in a band", "r²SCAN in the perfect crystal": "4 Si at 1.91–1.94 Å from the defect's middle, 1.0 μB"}, "0": {"r²SCAN at the core": "3 Si at 1.40–1.98 Å from the defect's middle, 0.0 μB", "r²SCAN in the perfect crystal": "4 Si at 1.82–1.86 Å from the defect's middle, 0.0 μB", "binding_eV": {"r²SCAN": 4.29, "HSE06": 4.2}}, "−1": {"r²SCAN at the core": "3 Si + 1 C at 1.53–2.08 Å from the defect's middle, 1.0 μB, but not stable while the clean core is neutral, so the core itself may hold these carriers", "r²SCAN in the perfect crystal": "4 Si at 1.52–1.87 Å from the defect's middle, 1.0 μB"}, "−2": {"r²SCAN at the core": "leaves electrons in a band", "r²SCAN in the perfect crystal": "4 Si at 1.18–1.86 Å from the defect's middle, 0.0 μB"}}, "charge_levels": {"about": "Transitions between the charges that count, in eV above the perfect crystal's valence edge, so with no shallow, hydrogen-like ones. HSE06 has only the charges that r²SCAN makes stable in or near its gap, at the core or in the crystal. The core's are given only within the window in which the clean core stays neutral, as judged by the clean array's bands and by opening a bond to trap two carriers.", "r²SCAN": {"crystal's_gap": 2.61, "in_the_perfect_crystal": {"+2/+1": 1.23, "+1/0": 1.44, "0/−1": 2.24, "−1/−2": 2.36}, "window": [0.51, 2.07], "at_the_core": "none found", "binding_eV_with_the_Fermi_level_at_the_window's_ends": [2.64, 4.29]}, "HSE06": {"crystal's_gap": 3.14, "in_the_perfect_crystal": {"+2/+1": 1.67, "+1/0": 1.73, "0/−1": 2.73, "−1/−2": 2.74}, "window": [0.51, 2.61], "at_the_core": {"+2/0": 0.65}, "binding_eV_with_the_Fermi_level_at_the_window's_ends": [2.1, 4.2]}}, "by_place": {"about": "r²SCAN's binding at each unlike place that it relaxed, with the charge 0 there and in the perfect crystal. The crystal has hexagonal and cubic sites, and the reference is the lower, so a place of the other sort includes their difference.", "columns": ["x from the core's middle (Å)", "y", "the clean site's volume (% over the crystal's)", "nearest atoms", "binding (eV)"], "rows": [[0.8, -0.1, -7.6, "3 Si at 1.40–1.98 Å from the defect's middle", 4.29], [0.8, -0.1, -7.6, "3 Si + 1 C at 1.57–2.03 Å from the defect's middle", 4.28], [-0.8, -0.1, -6.0, "3 Si + 1 C at 1.60–2.05 Å from the defect's middle", 4.26], [5.7, 10.2, 0.0, "4 Si at 1.81–1.88 Å from the defect's middle", 0.13, "between the dislocations"]]}, "structures_in_r²SCAN": {"about": "Of the main states. Atoms are given in Å from the middle of the defect, with z along the line, and at the core y normal to (0001). The crystal's nearest neighbours are 1.89 Å apart.", "clean_core": {"period_ang": 3.08, "in_6.16_ang_of_line": {"rings_of_3_4_5_or_7_atoms": {"5": 2, "7": 6}, "atoms_without_their_four_usual_neighbours": {"C bonded to 1 C and 3 Si": 4}}, "shortest_and_longest_bonds_ang": {"Si–C": [1.82, 1.99], "C–C": [1.72, 1.72]}, "least_and_greatest_bond_angle_deg": [96, 134]}, "at_the_core": {"ang_from_the_core's_middle": 0.8, "side": "level with its middle", "clean_site's_Voronoi_volume_percent_over_the_crystal's": -7.6, "clean_site's_neighbours": {"C": 1, "Si": 3}, "electron's_potential_energy_at_the_clean_site_over_the_far_atoms'_eV": -0.7, "nearest_atoms": "3 Si at 1.40–1.98 Å from the defect's middle", "ang_off_its_site": 0.47, "host_atoms_that_moved_over_0.3_bonds": 3, "moment_added_to_the_cell_muB": 0.0, "atoms": ["Si 0.08 0.64 -1.24", "Si 0.53 -1.71 0.05", "Si 0.21 0.69 1.85", "C -1.70 0.17 1.44", "C -1.71 0.16 -1.58", "Si -2.56 0.83 -0.05", "C 1.16 -0.02 -2.52", "C -0.29 -2.44 -1.46", "C -0.28 -2.37 1.61", "C 0.45 2.59 -1.38", "C 2.51 0.12 1.63", "Si -1.98 -1.71 1.53", "Si -1.97 -1.73 -1.54", "C 0.46 2.60 1.63", "C 2.65 0.01 -1.71", "C 2.24 -2.38 0.05", "Si -0.47 3.29 0.09"]}, "in_the_perfect_crystal": {"nearest_atoms": "4 Si at 2.00–2.07 Å from the defect's middle", "ang_off_its_site": 0.0, "host_atoms_that_moved_over_0.3_bonds": 0, "moment_added_to_the_cell_muB": 0.0, "charge_correction_eV": 0.28, "atoms": ["Si -0.94 0.67 -1.63", "Si -0.94 0.67 1.63", "Si 1.88 0.67 0.00", "Si 0.00 -2.07 0.00", "C 2.65 -0.01 1.54", "C -2.66 -0.01 -1.52", "C -2.66 -0.01 1.52", "C 2.65 -0.01 -1.54", "C 0.01 -0.01 -3.07", "C 0.01 -0.01 3.07", "C 0.89 -2.50 1.54", "C 0.89 -2.50 -1.54", "C -1.78 -2.50 0.00", "C -0.89 2.52 -1.53", "C -0.89 2.52 1.53", "C 1.77 2.52 0.00", "Si 0.00 3.16 0.00"]}}, "notes_on_the_results": {"doubts": ["This form of the core is metastable, and its atoms have moved, so part of the binding may be its own fall towards a lower form."]}, "run_times": ["r²SCAN relaxation of the host alone in the dipole's cell, with a search for lower electronic states, in our DFT code (896 atoms): 529 s on 32 vCPUs (AMD EPYC).", "a search of a defect's sites and shapes, with the learned potential PET-MAD, 2 runs (896 atoms): 347 to 467 s each on 16 vCPUs (AMD EPYC).", "r²SCAN relaxation of the defect in the dipole's cell, with a search for lower electronic states, in our DFT code, 23 runs (895 atoms): 34 to 212 s each on one H100.", "r²SCAN relaxation of the defect in the dipole's cell, with a search for lower electronic states, in our DFT code (895 atoms): 1,613 s on 32 vCPUs (AMD EPYC 9755).", "relaxations with a learned potential, and not DFT, 19 runs (895 atoms): 7 to 18 s each on one shared H100.", "HSE06 single point of the defect in the dipole's cell, with a search for lower electronic states, in our DFT code, 3 runs (895 atoms): 59 to 63 s each on one H100.", "HSE06 single point of the host alone in the dipole's cell, with a search for lower electronic states, in our DFT code (896 atoms): 61 s on one H200.", "r²SCAN relaxation of carriers that the clean core traps, in the dipole's cell, with a search for lower electronic states, in our DFT code, 2 runs (896 atoms): 3,020 to 3,118 s each on 32 vCPUs (AMD EPYC).", "dielectric-dependent r²SCAN hybrid single point of the defect in the dipole's cell, with a search for lower electronic states, in our DFT code (895 atoms): 87 s on one H100.", "dielectric-dependent r²SCAN hybrid single point of the host alone in the dipole's cell, with a search for lower electronic states, in our DFT code (896 atoms): 83 s on one H100.", "r²SCAN relaxation of the host alone in the perfect supercell, with a search for lower electronic states, in our DFT code (896 atoms): 455 s on 32 vCPUs (AMD EPYC).", "r²SCAN relaxation of the defect in the perfect supercell, with a search for lower electronic states, in our DFT code, 13 runs (895 atoms): 32 to 108 s each on one H100.", "HSE06 single point of the defect in the perfect supercell, with a search for lower electronic states, in our DFT code, 5 runs (895 atoms): 60 to 68 s each on one H100.", "HSE06 single point of the host alone in the perfect supercell, with a search for lower electronic states, in our DFT code (896 atoms): 61 s on one H200.", "dielectric-dependent r²SCAN hybrid single point of the defect in the perfect supercell, with a search for lower electronic states, in our DFT code (895 atoms): 85 s on one H100.", "dielectric-dependent r²SCAN hybrid single point of the host alone in the perfect supercell, with a search for lower electronic states, in our DFT code (896 atoms): 88 s on one H100."]}